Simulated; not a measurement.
{"material": "amorphous Ni₅₅Hf₂₅Zr₂₀", "nominal_atomic_percent": {"Hf": 25.0, "Ni": 55.0, "Zr": 20.0}, "how_its_cells_were_made": "The learned potential PET-MAD-S 1.6 cooled 6 melts of about 100 atoms (starting temperature 2100 to 2400 K) at 17 to 19 K/ps, with its pressure corrected to DFT's, to 45% of their starting temperature, and then to 300 K in a few ps. VASP, in r²SCAN at one k-point, without spin, then relaxed each glass's atoms and volume at 0 K. So fast a quench leaves more disorder than a real glass has, and the composition may really crystallise or unmix.", "cell": "Number 2 of 6. One cell's values scatter about the glass's.", "atoms_in_the_cell": {"Hf": 25, "Ni": 55, "Zr": 20}, "structure": {"method": "A learned potential's quench, relaxed in r²SCAN by VASP.", "cubic_cell_side_angstrom": 11.588, "positions_angstrom": {"Hf": [[5.0, 9.13, 5.29], [2.82, 8.77, 1.32], [8.19, 0.11, 0.87], [3.34, 9.97, 9.25], [8.89, 3.9, 5.96], [0.16, 3.36, 7.76], [2.15, 5.93, 7.27], [8.94, 4.69, 1.61], [6.94, 8.96, 11.22], [5.82, 4.93, 2.6], [11.36, 9.12, 9.37], [2.57, 6.98, 10.16], [9.27, 9.03, 6.64], [2.44, 10.5, 6.34], [0.35, 3.56, 2.3], [7.05, 6.18, 9.85], [4.94, 2.7, 4.41], [4.42, 5.92, 5.19], [2.05, 3.47, 5.23], [0.1, 9.36, 4.67], [9.44, 7.5, 3.18], [7.35, 2.59, 10.24], [5.81, 1.85, 7.37], [10.19, 2.18, 11.45], [7.21, 6.54, 6.68]], "Ni": [[6.39, 4.48, 0.16], [2.62, 9.37, 3.86], [0.91, 1.12, 6.57], [1.55, 10.05, 11.11], [10.86, 1.07, 8.46], [2.13, 4.33, 9.28], [4.97, 7.52, 9.5], [9.59, 6.65, 5.58], [10.0, 10.77, 3.36], [8.32, 9.24, 1.71], [2.86, 2.29, 2.87], [7.4, 3.51, 3.76], [5.96, 10.62, 1.48], [1.41, 10.65, 2.28], [1.19, 11.34, 8.96], [5.1, 5.84, 7.75], [7.44, 8.2, 4.9], [10.15, 4.83, 3.82], [4.57, 9.12, 11.28], [11.51, 7.62, 6.67], [5.5, 0.23, 5.18], [7.38, 6.7, 1.15], [6.24, 4.2, 6.0], [3.18, 4.7, 3.09], [8.87, 4.68, 10.61], [11.4, 5.2, 6.11], [7.48, 1.68, 5.32], [0.42, 6.62, 9.09], [11.06, 11.55, 10.68], [8.31, 1.91, 7.64], [11.19, 2.93, 5.01], [0.67, 8.12, 2.5], [3.75, 1.84, 10.56], [3.81, 11.26, 0.35], [0.85, 2.37, 10.13], [3.57, 7.16, 3.18], [6.61, 1.18, 3.03], [2.52, 7.79, 5.53], [4.09, 8.01, 7.33], [7.46, 4.29, 8.21], [1.76, 8.46, 7.87], [7.63, 2.62, 1.3], [3.26, 1.27, 5.59], [8.57, 8.21, 9.02], [9.68, 3.15, 9.05], [0.58, 7.62, 0.03], [11.18, 6.1, 1.78], [11.49, 10.39, 7.08], [11.01, 0.73, 1.74], [7.63, 5.84, 4.15], [3.88, 3.76, 6.92], [2.01, 6.15, 1.38], [7.39, 11.24, 6.76], [9.24, 9.78, 10.86], [4.73, 11.07, 7.34]], "Zr": [[6.01, 8.14, 2.66], [4.76, 6.49, 0.41], [4.66, 4.12, 9.51], [6.43, 9.27, 8.12], [9.78, 5.93, 8.31], [5.74, 0.07, 10.2], [2.82, 4.01, 0.47], [9.35, 1.91, 3.24], [7.61, 10.66, 4.07], [3.98, 11.42, 3.16], [0.02, 4.87, 10.94], [5.13, 2.02, 1.11], [8.71, 11.41, 9.04], [1.67, 0.97, 0.49], [1.03, 6.22, 4.08], [9.59, 7.27, 11.43], [0.9, 0.84, 3.94], [9.93, 0.59, 6.03], [10.96, 9.81, 1.08], [2.8, 1.59, 8.24]]}}, "density": {"method": "The volume that VASP's r²SCAN gave after the learned potential's quench.", "known_error": "Against 31 measured amorphous metals it was 3% high on average, and its root-mean-square error in a change was 9%.", "g_per_cm3": 10.2}, "resistivity": {"method": "Calculated by the Kubo–Greenwood formula, in r²SCAN without spin, by our plane-wave PAW DFT code, at 500 eV on a shifted 3×3×3 mesh. The formula's delta function is broadened to a half-width of 0.1 eV at 1/e of its height. The conductivity is averaged over the axes. The structure is VASP's relaxed one, with no thermal motion, so the temperature enters only by the Fermi function. Spin–orbit coupling, localisation beyond the cell, and a real sample's impurities, voids and surfaces are left out.", "known_error": "It narrowly missed our bar on 93 measured amorphous metals with under 40% of Mn, Fe and Co. It was about 10% low on average, and the root-mean-square error of the logarithm was 26% (32% among films), against 53% for one constant. By a split made afterwards, the 71 that are based on transition metals give 21% against 28%, with 83% of clearly different pairs in the right order, where our bar is 85%. All ten that measure over 300 µΩ cm came out at 0.4 to 0.7 of that. Only one of the 93 held nitrogen, and none was a boride or phosphide of an early transition metal.", "at_300_k_microohm_cm": 181.0, "at_other_broadenings_microohm_cm": {"0.05 eV": 184.0, "0.2 eV": 172.0, "0.4 eV": 170.0}, "notes_on_the_results": {"cautions": ["Among the checked alloys that were calculated at 100 to 200 µΩ cm, one constant did as well as this method (22%), so a small difference from another such alloy may not be real."]}}, "density_of_states": {"method": "Our sums over the same levels, in r²SCAN without spin, by our plane-wave PAW DFT code, each broadened by exp(−x²/s²) with s = 0.15 eV, and counting both spins.", "known_error": "It wasn't checked against measurements. A measured Sommerfeld coefficient is larger than the bare one, by the electrons' coupling to vibrations and spins.", "at_the_fermi_level_per_ev_and_atom": 0.76}, "run_times": ["r²SCAN ground state and Kubo–Greenwood sums in our DFT code (100 atoms): 405 s on 16 vCPUs (AMD EPYC)."]}